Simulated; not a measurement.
{"material": "Al(111) on B-ended ZrB₂(0001) (aluminium diboride structure)", "family": "metal films on borides", "design": {"metal": "Al(111)", "substrate": "ZrB2(0001):B"}, "interface": "Al(111) on B-ended ZrB₂(0001) (aluminium diboride structure)", "metal_structure": "fcc", "model": "A clean film on a clean face, at 0 K. It is strained to a common cell with at least six of its atoms to a layer, and never to a smaller one or a multiple of that, even where the two lattices match, so it usually meets the face at many different sites. The work of adhesion is the work to part them, or twice the metal's surface energy if that is less. The contact angle follows from it by the Young–Dupré equation.", "method": "r²SCAN+rVV10 with PAW at 450 eV, in the DFT code. The learned potential PET-MAD searched for the face's reconstruction and the film's placing, and DFT relaxed the lowest that it found, with the ceramic's lower half held and the film's outer layers rigid. There is no dipole correction. Each material's crystal and surface energy, and an insulator's band edges, were calculated once beforehand, and aren't among this design's timed runs.", "check_against_measurements": {"summary": "The work of adhesion was compared with published wetting, mostly read at second hand (Samsonov 1973, Passerone 2006 and 2007, and others). Nearly all is of liquid drops, whose works were divided by 0.78, the median ratio of the liquids' measured tensions to the calculated surface energies. On 18 pairs, changes were 1.21 J/m² off, against 1.36 for predicting none. All 18 were calculated to wet fully, though 13 were measured at over 90°, perhaps on oxidised faces. Each value is then twice the metal's surface energy, whatever the substrate. With one disputed pair, Cu on TiB₂, the method is no better than predicting no change. The height is unchecked. Those pairs are all on TiB₂, ZrB₂ and HfB₂, so the other borides are unchecked, as are films of Sb, Bi and compounds.", "properties": {"work of adhesion": {"bar": "missed, with an error in a change of 1.21 J/m² where at most 0.45 was allowed, and 55% of signs right where 80% were needed", "least_change_taken_as_resolved": "1.3 J/m²"}}}, "work_of_adhesion_J_per_m2": 2.06, "work_to_part_J_per_m2": 3.58, "work_to_part_before_sides_relax_J_per_m2": 3.83, "work_to_part_by_PET_MAD_J_per_m2": 2.64, "contact_angle_degrees": 0, "metal_surface_energy_J_per_m2": 1.03, "ceramic_surface_energy_mean_of_both_faces_J_per_m2": 4.35, "first_layer_above_highest_ceramic_atom_angstrom": 1.99, "first_layer_to_nearest_ceramic_atom": {"Al–B": {"least_angstrom": 2.17, "mean_angstrom": 2.29}, "Al–Zr": {"least_angstrom": 3.31, "mean_angstrom": 3.99}}, "area_angstrom2": 60.7, "film_principal_strains": [-0.0108, -0.0108], "angle_as_laid_between_film_shortest_in_plane_bond_and_face_shortest_repeat_degrees": 19.1, "k_mesh": [4, 4, 1], "structure_relaxed_by_PET_MAD": {"cell_angstrom": [[-7.91, 2.74, 0.0], [-6.328, -5.48, 0.0], [0.0, 0.0, 28.718]], "elements": ["B", "B", "B", "B", "B", "B", "B", "B", "B", "B", "B", "B", "B", "B", "Zr", "Zr", "Zr", "Zr", "Zr", "Zr", "Zr", "B", "B", "B", "B", "B", "B", "B", "B", "B", "B", "B", "B", "B", "B", "Zr", "Zr", "Zr", "Zr", "Zr", "Zr", "Zr", "B", "B", "B", "B", "B", "B", "B", "B", "B", "B", "B", "B", "B", "B", "Zr", "Zr", "Zr", "Zr", "Zr", "Zr", "Zr", "Al", "Al", "Al", "Al", "Al", "Al", "Al", "Al", "Al", "Al", "Al", "Al", "Al", "Al", "Al", "Al", "Al", "Al", "Al", "Al", "Al", "Al", "Al", "Al", "Al", "Al", "Al", "Al", "Al", "Al", "Al", "Al", "Al", "Al", "Al", "Al"], "positions_angstrom": [[-4.756, 0.895, 14.311], [-9.474, -1.838, 14.308], [-7.908, -4.588, 14.33], [-6.325, -1.826, 14.176], [-12.666, -1.798, 14.328], [-3.128, -1.813, 14.321], [-7.929, 0.928, 14.289], [-9.487, -3.672, 14.29], [-7.88, -0.916, 14.351], [-6.341, -3.621, 14.307], [-4.758, -0.938, 14.33], [-11.055, -0.897, 14.302], [-1.576, -0.91, 14.176], [-6.354, 1.824, 14.305], [-11.073, -2.738, 12.521], [-9.491, 0.002, 12.505], [-7.912, -2.739, 12.505], [-6.326, 0.002, 12.506], [-4.746, -2.74, 12.506], [-3.165, 0.002, 12.504], [-7.908, 2.741, 12.505], [-4.746, 0.917, 10.733], [-9.494, -1.828, 10.733], [-7.91, -4.567, 10.737], [-6.327, -1.826, 10.727], [-12.652, -1.826, 10.734], [-3.161, -1.827, 10.736], [-7.91, 0.917, 10.734], [-9.494, -3.652, 10.732], [-7.908, -0.914, 10.738], [-6.326, -3.651, 10.735], [-4.747, -0.914, 10.736], [-11.073, -0.916, 10.733], [-1.581, -0.914, 10.729], [-6.326, 1.828, 10.733], [-11.074, -2.74, 8.962], [-9.492, 0.0, 8.962], [-7.91, -2.74, 8.962], [-6.328, 0.0, 8.962], [-4.746, -2.74, 8.962], [-3.164, 0.0, 8.962], [0.0, 0.0, 8.962], [-4.746, 0.914, 7.189], [-9.492, -1.826, 7.189], [-7.91, -4.566, 7.189], [-6.328, -1.826, 7.189], [-12.655, -1.826, 7.189], [-3.164, -1.826, 7.189], [-7.91, 0.914, 7.189], [-9.493, -3.654, 7.189], [-7.911, -0.914, 7.189], [-6.329, -3.654, 7.189], [-4.747, -0.914, 7.189], [-11.074, -0.914, 7.189], [-1.583, -0.914, 7.189], [-6.329, 1.826, 7.189], [-11.074, -2.74, 5.5], [-9.492, -0.0, 5.5], [-7.91, -2.74, 5.5], [-6.328, -0.0, 5.5], [-4.746, -2.74, 5.5], [-3.164, 0.0, 5.5], [-0.0, 0.0, 5.5], [-11.155, -2.749, 15.858], [-9.074, -0.919, 16.326], [-13.364, -4.527, 16.347], [-8.577, -3.712, 16.36], [-6.472, -1.823, 16.314], [-10.714, -5.491, 16.372], [-13.856, -1.802, 16.316], [-11.714, 0.034, 16.293], [-15.963, -3.648, 16.331], [-12.778, -3.032, 18.533], [-10.699, -1.241, 18.509], [-14.91, -4.87, 18.603], [-10.185, -3.94, 18.55], [-8.059, -2.128, 18.573], [-12.276, -5.785, 18.583], [-15.441, -2.132, 18.618], [-13.327, -0.311, 18.558], [-17.547, -3.976, 18.605], [-14.386, -3.348, 20.915], [-12.276, -1.521, 20.915], [-10.167, 0.306, 20.915], [-11.749, -4.261, 20.915], [-9.64, -2.434, 20.915], [-7.53, -0.608, 20.915], [-9.112, -5.174, 20.915], [-7.003, -3.348, 20.915], [-4.894, -1.521, 20.915], [-11.222, -2.739, 23.218], [-9.112, -0.912, 23.218], [-13.331, -4.566, 23.218], [-8.585, -3.652, 23.218], [-6.476, -1.826, 23.218], [-10.694, -5.479, 23.218], [-13.858, -1.826, 23.218], [-11.749, 0.001, 23.218], [-15.968, -3.652, 23.218]]}, "structure_relaxed_by_DFT": {"cell_angstrom": [[-7.91, 2.74, 0.0], [-6.328, -5.48, 0.0], [0.0, 0.0, 28.718]], "elements": ["B", "B", "B", "B", "B", "B", "B", "B", "B", "B", "B", "B", "B", "B", "Zr", "Zr", "Zr", "Zr", "Zr", "Zr", "Zr", "B", "B", "B", "B", "B", "B", "B", "B", "B", "B", "B", "B", "B", "B", "Zr", "Zr", "Zr", "Zr", "Zr", "Zr", "Zr", "B", "B", "B", "B", "B", "B", "B", "B", "B", "B", "B", "B", "B", "B", "Zr", "Zr", "Zr", "Zr", "Zr", "Zr", "Zr", "Al", "Al", "Al", "Al", "Al", "Al", "Al", "Al", "Al", "Al", "Al", "Al", "Al", "Al", "Al", "Al", "Al", "Al", "Al", "Al", "Al", "Al", "Al", "Al", "Al", "Al", "Al", "Al", "Al", "Al", "Al", "Al", "Al", "Al", "Al", "Al"], "positions_angstrom": [[-4.759, 0.897, 14.288], [-9.485, -1.828, 14.29], [-7.921, -4.583, 14.297], [-6.334, -1.826, 14.189], [-12.676, -1.811, 14.296], [-3.152, -1.82, 14.291], [-7.93, 0.924, 14.279], [-9.493, -3.67, 14.271], [-7.901, -0.913, 14.32], [-6.347, -3.638, 14.3], [-4.76, -0.929, 14.307], [-11.072, -0.899, 14.276], [-1.589, -0.914, 14.185], [-6.358, 1.824, 14.277], [-11.079, -2.74, 12.511], [-9.496, 0.001, 12.501], [-7.917, -2.738, 12.505], [-6.33, -0.001, 12.504], [-4.753, -2.742, 12.506], [-3.169, -0.001, 12.499], [-7.917, 2.739, 12.5], [-4.749, 0.915, 10.734], [-9.496, -1.828, 10.734], [-7.914, -4.567, 10.736], [-6.33, -1.827, 10.728], [-12.656, -1.827, 10.734], [-3.165, -1.829, 10.736], [-7.912, 0.915, 10.734], [-9.496, -3.653, 10.732], [-7.912, -0.916, 10.737], [-6.33, -3.651, 10.736], [-4.751, -0.914, 10.736], [-11.077, -0.915, 10.732], [-1.585, -0.914, 10.728], [-6.33, 1.828, 10.733], [-11.074, -2.74, 8.962], [-9.492, 0.0, 8.962], [-7.91, -2.74, 8.962], [-6.328, 0.0, 8.962], [-4.746, -2.74, 8.962], [-3.164, 0.0, 8.962], [0.0, 0.0, 8.962], [-4.746, 0.914, 7.189], [-9.492, -1.826, 7.189], [-7.91, -4.566, 7.189], [-6.328, -1.826, 7.189], [-12.655, -1.826, 7.189], [-3.164, -1.826, 7.189], [-7.91, 0.914, 7.189], [-9.493, -3.654, 7.189], [-7.911, -0.914, 7.189], [-6.329, -3.654, 7.189], [-4.747, -0.914, 7.189], [-11.074, -0.914, 7.189], [-1.583, -0.914, 7.189], [-6.329, 1.826, 7.189], [-11.074, -2.74, 5.5], [-9.492, 0.0, 5.5], [-7.91, -2.74, 5.5], [-6.328, 0.0, 5.5], [-4.746, -2.74, 5.5], [-3.164, 0.0, 5.5], [-0.0, 0.0, 5.5], [-11.13, -2.746, 15.822], [-9.034, -0.946, 16.378], [-13.309, -4.527, 16.369], [-8.533, -3.708, 16.379], [-6.418, -1.827, 16.353], [-10.67, -5.478, 16.39], [-13.777, -1.798, 16.371], [-11.639, 0.017, 16.35], [-15.909, -3.652, 16.358], [-12.729, -3.036, 18.653], [-10.66, -1.245, 18.644], [-14.855, -4.864, 18.717], [-10.144, -3.935, 18.66], [-8.02, -2.12, 18.693], [-12.23, -5.79, 18.69], [-15.405, -2.122, 18.719], [-13.299, -0.311, 18.687], [-17.509, -3.976, 18.717], [-14.354, -3.346, 21.032], [-12.245, -1.52, 21.032], [-10.136, 0.307, 21.032], [-11.718, -4.26, 21.032], [-9.608, -2.433, 21.032], [-7.499, -0.606, 21.032], [-9.081, -5.173, 21.032], [-6.972, -3.346, 21.032], [-4.862, -1.52, 21.032], [-11.19, -2.737, 23.335], [-9.081, -0.911, 23.335], [-13.3, -4.564, 23.335], [-8.554, -3.651, 23.335], [-6.444, -1.824, 23.335], [-10.663, -5.478, 23.335], [-13.827, -1.824, 23.335], [-11.718, 0.003, 23.335], [-15.936, -3.651, 23.335]]}, "work_of_adhesion_is_capped": "The calculated work to part is larger than the metal's own work of cohesion, so the work of adhesion is the latter. The work to part is the interface's, and a margin of under about 0.1 J/m² doesn't settle which would break first.", "run_times": ["search of a film's placings with PET-MAD (99 atoms): 37 s on 16 vCPUs (Intel Xeon).", "r²SCAN+rVV10 relaxation of a slab, 5 runs (36 to 99 atoms): 25 to 248 s each on 16 vCPUs (AMD EPYC, Intel Xeon)."]}